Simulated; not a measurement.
{"formula": "SrLa3Ti4O12", "space_group": "P1", "property": "Bader charges", "method": {"name": "r²SCAN+U (U = 1.4 eV on Ti), with Bader's analysis of the density", "program": "our DFT code", "known_error": "In our tests on over 100 crystals, our DFT code's and VASP's mean charges of an element differed by 0.01 e in the median, and by about 0.3 e at most, in perchlorates, where our DFT code's match a calculation with all the electrons."}, "notes": ["Sites are numbered by element in the order of the structure's list, and are given only where an element's atoms differ by 0.05 e or more.", "A Bader charge is not an oxidation state: in a salt it's usually smaller, and in an alloy it also counts how the atoms share the space.", "Our own script averages the atoms' charges, and gives any maximum of the density on a bond between two like atoms of a non-metal or metalloid to those atoms.", "The remaining notes are on the crystal's structure and ground state.", "r²SCAN+U can choose the wrong magnetic order, or give one to a crystal that really has none.", "A U can give moments to a compound with one d electron that really has none, as it does the metal SrVO₃, and VO₂, whose ions really pair.", "With a U, an order of the d orbitals can distort a crystal far more than it really does."], "caution": "The crystal's structure or ground state is in some doubt; see the notes after the results.", "structure": {"cell": {"a": 5.608, "b": 5.622, "c": 7.898, "alpha": 90.18, "beta": 90.48, "gamma": 90.02}, "sites": [["Sr", "1a", 0, 0, 0], ["La", "1a", 0.4329, 0.5018, 0.5006], ["La", "1a", 0.5039, 0.5147, 0.0009], ["La", "1a", 0.9306, 0.0129, 0.4998], ["Ti", "1a", 0.4671, 0.0056, 0.2491], ["Ti", "1a", 0.4674, 0.006, 0.7519], ["Ti", "1a", 0.9681, 0.5077, 0.2485], ["Ti", "1a", 0.9684, 0.5078, 0.7529], ["O", "1a", 0.1733, 0.2248, 0.2917], ["O", "1a", 0.1812, 0.2342, 0.704], ["O", "1a", 0.2519, 0.7126, 0.7866], ["O", "1a", 0.2677, 0.7164, 0.216], ["O", "1a", 0.4649, 0.0842, 0.9939], ["O", "1a", 0.4749, 0.9333, 0.5054], ["O", "1a", 0.674, 0.2901, 0.2894], ["O", "1a", 0.6921, 0.2926, 0.7051], ["O", "1a", 0.751, 0.7743, 0.7833], ["O", "1a", 0.7588, 0.784, 0.2187], ["O", "1a", 0.9558, 0.4417, 0.9918], ["O", "1a", 0.9833, 0.5854, 0.5059]], "relaxed_in": "r²SCAN+U (U = 1.4 eV on Ti)", "starting_structure": "a guess, made by putting other elements into another crystal's structure, and relaxing or resizing it with learned potentials"}, "values": {"mean_charges_e": {"Sr": 1.61, "La": 2.13, "Ti": 2.12, "O": -1.37}, "charges_of_unlike_sites_e": {"Ti1": 2.05, "Ti2": 2.06, "Ti3": 2.07, "Ti4": 2.32}, "mean_basin_volumes_Å3": {"Sr": 15.7, "La": 17.6, "Ti": 7.5, "O": 12.5}}, "ground_state": {"method": "r²SCAN+U", "program": "our DFT code", "energy_above_hull_meV_per_atom": 0, "magnetic_order": "antiferromagnetic", "kind_of_order_is_decided_in_this_method": false}, "notes_on_the_results": {"notes": ["The remaining notes are on the crystal's structure and ground state.", "The crystal's relaxation began in space group P2 with 20 atoms in the primitive cell, and didn't keep that symmetry.", "Against the structure on which the magnetic orders were first compared, the lowest one's relaxation shifts atoms by up to 0.29 Å."]}, "run_times": {"this_property": ["Our DFT code, r²SCAN+U single point with Bader charges (40 atoms, 96 k-points, spin-polarised): 3.7 min on 16 vCPUs (AMD EPYC)."]}}